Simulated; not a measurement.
{"formula": "BaSrPH", "space_group": "Amm2", "property": "spin–orbit splittings at the band edges", "method": {"name": "r²SCAN with spin–orbit coupling", "program": "dft", "known_error": "In our tests on 11 semiconductors with no atom heavier than tellurium, r²SCAN's split-off energies were typically 5% under the measured ones (in Carrier and Wei, arXiv:cond-mat/0403409), while its gaps are usually too narrow, and its spin splittings have had only one test against measurement (Sakano et al., arXiv:1205.3005)."}, "notes": ["The bands, and so the gap, were made self-consistent with spin–orbit coupling, with no atom moved.", "Coordinates of k are in the reciprocal axes of the conventional cell.", "The remaining notes are on the crystal's structure and ground state.", "The gap in r²SCAN+rVV10 is typically 20 to 30% too narrow, by our tests."], "values": {"r²SCAN_gap_without_the_coupling_eV": 1.47, "r²SCAN_gap_with_the_coupling_eV": 1.47, "valence_top_at": "zone-boundary point k = (0, 0, 1)", "conduction_bottom_at": "zone-boundary point k = (0, 0, 1)", "valence_spin_splitting_meV": 0, "valence_spin_splitting_coefficient_α_eV_Å": 0.05, "conduction_spin_splitting_meV": 0, "conduction_spin_splitting_coefficient_α_eV_Å": "under 0.05"}, "structure": {"cell": {"a": 5.023, "b": 4.378, "c": 9.899}, "sites": [["Ba", "2a", 0, 0, 0], ["Sr", "2b", 0.5, 0, 0.2767], ["P", "2b", 0.5, 0, 0.5771], ["H", "2a", 0, 0, 0.2998]], "relaxed_in": "r²SCAN+rVV10", "starting_structure": "a calculated one from the Alexandria database"}, "ground_state": {"method": "r²SCAN+rVV10", "program": "dft", "energy_above_hull_meV_per_atom": 72, "magnetic_order": "none"}, "notes_on_the_results": {"notes": ["Without the coupling, neither edge is a threefold level that lies clear of the other bands, so no split-off energy is given.", "Spins at the valence edge: the band's two branches lie within 1 meV of each other. Near the zone-boundary point k = (0, 0, 1) they part by 2αk, with a linear coefficient α of 0.05 eV Å along [0 1 0] and next to nothing across it. The spins keep mostly to one axis, along [1 0 0]. Their component along it makes up 99% of their squared length, with each direction of k weighted by its splitting squared. Rashba's pattern makes up 60% of the spins' squared length, with the same weights.", "Spins at the conduction edge: the band's two branches lie within 1 meV of each other. Near the zone-boundary point k = (0, 0, 1) they have no splitting that is linear in k, or one with a coefficient under 0.05 eV Å. The fit gives about 0.013, which is too small to be resolved here."]}, "run_times": {"this_property": ["r²SCAN single point, 2 runs (4 atoms): 5 s (96 k-points) and 8 s (360 k-points) on 4 vCPUs (Intel Xeon).", "r²SCAN single point with band energies, 2 runs (4 atoms, 96 k-points): 8 s (bands at 9 k-points) and 10 s (bands at 98 k-points) on 4 vCPUs (Intel Xeon).", "r²SCAN+SOC single point with band energies (4 atoms, 96 k-points, with a search for the band edges over many further k-points): 8 s on 16 vCPUs (AMD EPYC).", "Together these used 4.2 vCPU-minutes."]}}